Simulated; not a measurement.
{"formula": "In2Te3", "space_group": "P2_1/c", "property": "electric field gradients and quadrupole couplings", "method": {"name": "r²SCAN+rVV10", "program": "dft", "known_error": "In our tests on 74 crystals, 83 quadrupole couplings of various elements lay typically 10% from the measured ones, and within 25% four times in five, though small ones can be far off."}, "notes": ["The gradients are for atoms at rest. Vzz is the tensor's principal value of largest size. A coupling is the size of eQVzz/h, for the isotope's tabulated quadrupole moment Q (Stone, IAEA, INDC(NDS)-0833, 2021). A site's number counts its element's sites in the structure's order.", "Spin–orbit coupling is left out, which can move the gradients at and beside In and Te. In our tests it moved some heavy elements' by next to nothing, and Bi's in Bi₂Se₃ by over half.", "The remaining notes are on the crystal's structure and ground state.", "Without spin–orbit coupling, a narrow gap in r²SCAN+rVV10 of a compound of Sb, Te, Hg or Tl can be too wide as well as too narrow.", "With spin–orbit coupling a gap in r²SCAN+rVV10 is usually too narrow, so it needn't be nearer the real one than the gap without."], "caution": "Some of these results are doubtful; see the notes after them.", "values": {"sites": {"In1": {"Vzz_1e21_V_per_m2": -7.07, "asymmetry": 0.18, "Vzz_axis": "towards a neighbouring Te", "isotope": "115In", "quadrupole_coupling_size_MHz": 132, "highest_NQR_line_MHz": 21.9}, "In2": {"Vzz_1e21_V_per_m2": 6.21, "asymmetry": 0.87, "Vzz_axis": "at 81° to its shortest bond (to Te)", "isotope": "115In", "quadrupole_coupling_size_MHz": 116, "highest_NQR_line_MHz": 18.1}, "Te1": {"Vzz_1e21_V_per_m2": -11.7, "asymmetry": 0.06}, "Te2": {"Vzz_1e21_V_per_m2": 10.4, "asymmetry": 0.85}, "Te3": {"Vzz_1e21_V_per_m2": -46.0, "asymmetry": 0.32}}}, "structure": {"cell": {"a": 7.915, "b": 13.075, "c": 7.617, "beta": 111.96}, "sites": [["In", "4e", 0.3362, 0.6689, 0.5955], ["In", "4e", 0.3405, 0.5113, 0.1205], ["Te", "4e", 0.1431, 0.6735, 0.1952], ["Te", "4e", 0.2659, 0.0235, 0.2298], ["Te", "4e", 0.2907, 0.1692, 0.7847]], "relaxed_in": "r²SCAN+rVV10", "starting_structure": "a guess, made by putting other elements into another crystal's structure, and relaxing or resizing it with learned potentials"}, "ground_state": {"method": "r²SCAN+rVV10", "program": "dft", "energy_above_hull_meV_per_atom": 24, "magnetic_order": "none"}, "notes_on_the_results": {"notes": ["By Löwdin's projections, In1's p orbital along the axis of Vzz holds 0.60 electrons, and the two across it 0.56 each on average; In2's p orbital along the axis of Vzz holds 0.54 electrons, and the two across it 0.59 each on average. These counts move charge from anions to cations, so they compare only between sites with like neighbours, and to about 0.03 electron. In our tests an imbalance of under 0.2 electron followed the gradient poorly.", "Where the asymmetry is near 1, Vzz's sign and axis say little.", "The remaining notes are on the crystal's structure and ground state.", "The crystal's relaxation moved far from the starting structure.", "The crystal's relaxation began in space group P2_1/c with 40 atoms in the primitive cell, and ended within 0.03 Å of a smaller cell in that group.", "The crystal lies 24 meV per atom above another structure of this formula, one from our own calculations in space group Cc.", "The ground state's band edges weren't searched for again with spin–orbit coupling, so its gap with that may be too wide."]}, "run_times": {"this_property": ["r²SCAN+rVV10 single point with electric field gradients (20 atoms, 60 k-points): 31 s on 16 vCPUs (Intel Xeon).", "r²SCAN+rVV10 single point (20 atoms, 60 k-points): 50 s on 16 vCPUs (Intel Xeon).", "Together these used 22 vCPU-minutes."]}}